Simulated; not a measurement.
{"formula": "NiTiSnSe3", "space_group": "P2_1/m", "property": "one free layer's structure and bands, and the energy to peel it off the crystal", "method": {"name": "r²SCAN+rVV10", "program": "dft", "known_error": "In our tests its exfoliation energies lay within the wide scatter of measurements for three crystals and 35% under the one measurement for a fourth, and of gapless layers only graphene has been compared, whose work function it put 0.3 eV too low."}, "notes": ["The layer's values leave out spin–orbit coupling.", "The layer was relaxed with about 14 Å of vacuum between its images, keeping its symmetry, and wasn't tested for distortions or unstable vibrations. Its cell is converged to about 0.3% by its stress, with any steps made between relaxations in fixed cells.", "The space group and the ground state are the bulk crystal's, as are the sizes of the errors in the later notes, though their warnings about the method hold for the layer too."], "caution": "Some of these results are doubtful; see the notes after them.", "values": {"exfoliation_energy_meV_per_Å2": 26.5, "exfoliation_energy_meV_per_atom": 82, "layer_band_gap_eV": 0.0, "layer_states_at_fermi_level_per_eV_per_atom": 0.15, "layer_band_overlap_eV": 0.08, "layer_work_function_eV": 4.5, "layer_magnetic_order": "none", "layer_thickness_between_outermost_nuclei_Å": 4.75, "layer_strain_when_freed_percent": {"least": -0.4, "greatest": -0.1}, "layer_spacing_in_the_crystal_Å": 6.76, "shortest_contact_between_layers_Å": 3.5}, "structure": {"free_layer": {"layer_group_in_its_standard_setting": "p2_1/m11", "cell": {"a": 3.639, "b": 10.143, "gamma": 90.0}, "columns": ["element", "x", "y", "height_Å"], "atoms": [["Ni", 0.25, 0.9053, -0.417], ["Ni", 0.75, 0.0947, 0.417], ["Ti", 0.75, 0.6552, -0.174], ["Ti", 0.25, 0.3448, 0.174], ["Sn", 0.75, 0.9502, -2.377], ["Sn", 0.25, 0.0498, 2.377], ["Se", 0.25, 0.7239, -1.903], ["Se", 0.75, 0.4312, -1.386], ["Se", 0.25, 0.137, -1.225], ["Se", 0.75, 0.863, 1.225], ["Se", 0.25, 0.5688, 1.386], ["Se", 0.75, 0.2761, 1.903]], "relaxed_in": "r²SCAN+rVV10"}, "bulk_crystal": {"cell": {"a": 7.536, "b": 3.652, "c": 9.602, "beta": 108.52}, "sites": [["Ni", "2e", 0.0544, 0.25, 0.1168], ["Ti", "2e", 0.6804, 0.25, 0.6552], ["Sn", "2e", 0.1942, 0.25, 0.8285], ["Se", "2e", 0.0871, 0.25, 0.3681], ["Se", "2e", 0.5659, 0.25, 0.3661], ["Se", "2e", 0.7447, 0.25, 0.9269]], "relaxed_in": "r²SCAN+rVV10", "starting_structure": "a calculated one from the Alexandria database"}}, "ground_state": {"method": "r²SCAN+rVV10", "program": "dft", "energy_above_hull_meV_per_atom": 110, "magnetic_order": "none"}, "notes_on_the_results": {"notes": ["The layer's bands overlap only slightly, and the method makes gaps too narrow, so the real layer may have one.", "The shortest contact between the crystal's layers is Sn–Se, which may be partly a chemical bond, unlike those in the van der Waals crystals of our tests.", "The remaining notes are on the crystal's structure and ground state.", "The ground state's bands, in r²SCAN+rVV10, touch or overlap only slightly, and that functional can close a real gap."]}, "run_times": {"this_property": ["r²SCAN+rVV10 single point, 15 runs (12 atoms): from 12 s (90 k-points, cell with vacuum) to 71 s (900 k-points) on 16 vCPUs, summing to 11 min.", "r²SCAN+rVV10 relaxation in a fixed cell, 4 runs (12 atoms, 90 k-points, cell with vacuum): from 15 s (4 steps) to 47 s (7 steps) on 16 vCPUs, summing to 2.4 min.", "r²SCAN+rVV10 single point with band energies, 3 runs (12 atoms, 90 k-points, cell with vacuum): from 15 s (bands at 44 k-points) to 39 s (bands at 106 k-points) on 16 vCPUs, summing to 86 s.", "Together these used 4.0 vCPU-hours."]}}